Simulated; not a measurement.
{"formula": "SrPdCuGa", "space_group": "R3m", "property": "optical response and colour of a metal", "method": {"name": "r²SCAN", "program": "dft", "known_error": "In our tests on 21 metals, its reflectance near 633 nm missed the measured one by 4 percentage points in the median, but by 19 to 28 in copper, TiN and AuAl₂, and in an earlier test by 38 in VN."}, "notes": ["The spectrum is that of independent particles, without local fields or spin–orbit coupling. The free electrons' damping isn't calculated, but taken as 0.1 eV. The transitions between bands are smeared by 0.1 eV, and their lifetimes, which would smooth peaks and dips, are left out.", "A reflectance is a flat surface's at normal incidence, and the colour is that of its mirror reflection in daylight. They and ε are means over polarisations. The film is free-standing and has that mean ε, and the sunlight is AM1.5G. The sphere is far smaller than the wavelength, and a value for a range is a mean over photon energy.", "r²SCAN puts the filled d bands of Cu too high, so any transitions from them begin too low, in a true metal by some tenths of an eV.", "The lowest plasmon is taken as the first energy at which ε₁ rises through zero with an ε₂ under 2, or under 5 if that zero is sharp. The strongest peak of energy loss can lie far higher. Over 8 eV ε₁ often grazes zero, so the plasmon can be many eV wide, and another zero could have counted. Its energy hasn't been tested against measurement."], "values": {"unscreened_plasma_energy_of_free_electrons_eV": 6.11, "least_unscreened_plasma_energy_over_polarisations_eV": 2.99, "polarisation_of_plasmon_and_onset": "across c", "lowest_plasmon_eV": 11.34, "interband_onset_eV": null, "reflectance_percent": {"450 nm": 47, "550 nm": 55, "633 nm": 69, "650 nm": 70}, "permittivity_at_633_nm": {"ε1": -7.1, "ε2": 4.4}, "interband_ε2": {"0.5 eV": 26, "0.75 eV": 11, "1 eV": 7.1, "1.25 eV": 14, "1.5 eV": 7.2, "2 eV": 3.9, "3 eV": 4.6, "5 eV": 4.7}, "plasmonic_quality_−ε1/ε2_at_633_nm": 1.6, "colour_CIELAB": {"L*": 81, "a*": 8, "b*": 10, "C*": 13}, "sunlight_absorbed_by_an_opaque_piece_percent": 32, "daylight_through_a_10_nm_film_percent": 58, "width_of_hyperbolic_range_eV": 0.28, "absorption_of_a_small_sphere_in_water_um2_per_um3": {"400 to 700 nm": 38, "700 to 1350 nm": 4.0}, "mean_interband_ε2_from_800_to_2500_nm": 11}, "structure": {"cell": {"a": 4.341, "c": 15.908}, "sites": [["Sr", "3a", 0, 0, 0], ["Pd", "3a", 0, 0, 0.1928], ["Cu", "3a", 0, 0, 0.8107], ["Ga", "3a", 0, 0, 0.5044]], "relaxed_in": "r²SCAN", "starting_structure": "a calculated one from the Alexandria database"}, "ground_state": {"method": "r²SCAN", "program": "dft", "energy_above_hull_meV_per_atom": 30, "magnetic_order": "none"}, "notes_on_the_results": {"notes": ["The free electrons' plasma energy is 6.11 eV (7.2 across c and 3.0 along c). The plasmon is given for light polarised across c, where the crystal conducts best. That polarisation's ε₁ first rises through zero at 3.84 eV, but with an ε₂ of 3.6 that is too damped to count as a plasmon. With such a loss a zero counts only if its width is under a fifth of its energy, and this one's width is 2.05 eV. The lowest zero that is sharp, or has little loss, is the plasmon at 11.34 eV.", "Up to 8 eV, the mean ε₂ of the transitions between bands has local peaks of 14 at 1.2 eV, 5.9 at 2.6 eV and 6.6 at 4.6 eV. For light polarised across c, the ε₂ of the transitions between bands is already over 1 at 0.3 eV, the lowest energy that is looked at, so no onset is given. A clear window, in which it stays under 1 just above the plasmon, is looked for only where the plasmon lies under 5 eV.", "At 633 nm, by axis, ε is −11 + 3.1i across c and 1.0 + 7.1i along c. Depending on the polarisation, it reflects 86% across c and 34% along c, a contrast of 53 points by the unrounded values.", "Between 0.5 and 5 eV, a small sphere of it in water absorbs with its most prominent peak at 3.17 eV, where its cross-section for each volume is 69 μm² per μm³ and ε is −2.6 + 3.7i for the polarisation that absorbs most. By 5 eV that cross-section has risen further, to 92. The sphere's plasmon needs ε₁ near −3.5 and a small ε₂.", "From 0.85 eV to 1.13 eV the crystal is hyperbolic: ε₁ is negative for one polarisation and positive for another, and in both larger in size than ε₂. The loss matters least at 0.96 eV, where ε is −63 + 13i across c and 13 + 6.3i along c. Its lower end is set by the positive ε₁, and just beyond it ε is 4.7 + 5.2i along c. Its upper end is set by the positive ε₁, and just beyond it ε is 21 + 21i along c."]}, "run_times": {"this_property": ["r²SCAN single point with independent-particle optics (4 atoms, 700 k-points, 175-point k-mesh for the optics, 67 bands, k·p interpolation between the k-points): 42 s on 4 vCPUs (AMD EPYC)."]}}